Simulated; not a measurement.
{"formula": "Sc2CoAgC", "space_group": "P4/mmm", "property": "magnetic ground state among collinear orders", "method": {"name": "r²SCAN", "program": "dft", "known_error": "On metals of V to Ni other than oxides and halides in our tests, it told rightly whether a magnet has a net moment or is an antiferromagnet in 82 of 96, made strong magnets' net moments 14% too large on average, and gave moments to 13 of 22 that have no magnetic order. Its competing phases and elements may have used one too. Put on one zero, their energies agreed within 0.13 meV per atom in nine of ten, but about one magnetic run in fifty ended in another state."}, "notes": ["The moments are spins alone, and a site's is that within a sphere whose radius is about 0.4 of its atom's shortest bond.", "r²SCAN puts the magnetic metals Cr, Fe and Co too low in energy beside many of their compounds, so one that has been made can seem unstable, most of all where that element is among its competing phases.", "r²SCAN can give a metal moments that are too large, or that the real one lacks, and can choose the wrong order."], "caution": "Some of these results are doubtful; see the notes after them.", "values": {"magnetic_order": "antiferromagnetic", "kind_of_order_is_decided_in_this_method": true, "net_moment_μB_per_formula_unit": 0.0, "site_moments_μB": {"Co": [0.9, -0.9]}, "list_of_orders": [{"order": "the ground state's order (spins opposed in all of the Co–Co pairs at 3.59 Å and none at 4.62 Å)", "energy_meV_per_magnetic_atom": -22}, {"order": "spins opposed in all of the Co–Co pairs at 3.59 Å and half at 4.62 Å (0.7 μB on Co)", "energy_meV_per_magnetic_atom": -6.5}, {"order": "spins opposed in all of the Co–Co pairs at 3.59 Å and all at 4.62 Å (0.6 μB on Co)", "energy_meV_per_magnetic_atom": -3.4}, {"order": "no moments", "energy_meV_per_magnetic_atom": 0}]}, "structure": {"cell": {"a": 4.618, "c": 3.61}, "sites": [["Sc", "2e", 0, 0.5, 0.5], ["Co", "1a", 0, 0, 0], ["Ag", "1c", 0.5, 0.5, 0], ["C", "1b", 0, 0, 0.5]], "relaxed_in": "r²SCAN", "starting_structure": "a calculated one from the Open Quantum Materials Database"}, "ground_state": {"method": "r²SCAN", "program": "dft", "energy_above_hull_meV_per_atom": 16}, "notes_on_the_results": {"notes": ["By their coarse meshes of k-points, the list's energies can be several meV off.", "Spins are opposed in all of the Co–Co pairs at 3.61 Å and in none at 4.62 Å. The spins form alternating (001) layers, 3.6 Å apart.", "This is the lowest state found from eight collinear starts. The list's distances and energies, per Co, are from rougher runs with fewer k-points, on the structure relaxed from parallel spins. With the two compared states relaxed and with the full k-points, this state lies 23 meV per Co below the state without moments."]}}